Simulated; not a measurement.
{"material": "amorphous Ta₀.₇Ca₀.₃O₁.₂₅N₀.₅₃ on monolayer MoS₂", "family": "amorphous insulators on monolayer channels", "design": {"channel": "MoS2", "host": "Ta", "guest": "Ca", "share": 0.3, "nitrogen": 0.3}, "what": "one cell of amorphous Ta₀.₇Ca₀.₃O₁.₂₅N₀.₅₃", "formula": "Ca11Ta26N20O46", "method": "Quenched from the melt with the learned potential PET-MAD, which also gave the vibrations, and relaxed with its cell in r²SCAN (our DFT code). The gap with vibrations is from one snapshot, so its difference from the gap at rest is noisy. A gap is at Γ. It passes over one filled level for every 20 anions, and up to as many empty ones that are spread over fewer than ten atoms. The optical permittivity is from r²SCAN in VASP.", "check_against_measurements": {"summary": "This method failed its check, against 20 barriers for holes by photoemission on MoS₂ and WS₂ of one or more layers. A change of insulator was 1.31 eV off (root mean square), where 0.5 was allowed and predicting no change gives 1.28. The values were 1.0 eV off, and the worst, one each of TiO₂ and ZnO, 2.5 eV. Three changes of channel on silica were 0.95 eV off, against 0.57. Six conduction edges by internal photoemission were from 0.4 eV too low to 1.4 eV too high. These figures are from before hydrogen was tethered to the anions in the melt. The channel's gap, which the barrier for electrons subtracts, is unchecked, as are the density, the permittivity and the bonds.", "properties": {}}, "caveats": ["By our own rule, a cell is partly crystallised if its cations' strongest Bragg peak is over half a perfect crystal's. Glassy ones have 0.15 to 0.4 of it, and some lie between.", "The hybrid's gaps of these glasses can miss those of real films by about 2 eV either way. Silica's is 9.9 eV against a measured 8.9 (Afanas'ev and Stesmans, 2000)."], "quench_ps": 14.1, "partly_crystallised": false, "density_g_cm3": 6.812, "optical_permittivity_zz": 4.76, "gap_ev": {"r2scan": 2.892, "hse06": 3.651, "dielectric_dependent_pbe0": 4.096, "dielectric_dependent_pbe0_with_vibrations": 4.013}, "cations": {"Ca": {"anions_around": 6.364, "median_bond_angstrom": 2.449}, "Ta": {"anions_around": 5.538, "median_bond_angstrom": 1.988}}, "largest_force_left_ev_angstrom": 0.055, "structure_from_learned_potential": {"lattice_angstrom": [[11.494, 0.0, 0.0], [0.0, 11.494, 0.0], [0.0, 0.0, 11.494]], "sites_fractional": [["N", 0.7878, 0.9013, 0.3697], ["Ca", 0.7389, 0.239, 0.1167], ["Ta", 0.5122, 0.3423, 0.5925], ["O", 0.4912, 0.9136, 0.7382], ["Ca", 0.4248, 0.7509, 0.8649], ["O", 0.5118, 0.3318, 0.4241], ["O", 0.6925, 0.0634, 0.0359], ["Ca", 0.6858, 0.1976, 0.4112], ["O", 0.9754, 0.8116, 0.2398], ["O", 0.0568, 0.6735, 0.4014], ["Ta", 0.1812, 0.5159, 0.3875], ["O", 0.2583, 0.1195, 0.442], ["O", 0.4441, 0.1173, 0.8825], ["O", 0.1041, 0.3225, 0.0105], ["Ta", 0.6637, 0.8867, 0.0579], ["Ta", 0.2196, 0.4063, 0.9114], ["O", 0.8446, 0.5043, 0.927], ["N", 0.3771, 0.4646, 0.1342], ["Ta", 0.1738, 0.0617, 0.3194], ["N", 0.2654, 0.5645, 0.8354], ["O", 0.5571, 0.5495, 0.2836], ["Ta", 0.8475, 0.0452, 0.9369], ["N", 0.2519, 0.6361, 0.2834], ["O", 0.8438, 0.9226, 0.1068], ["N", 0.983, 0.7142, 0.966], ["O", 0.6529, 0.7719, 0.5514], ["O", 0.6393, 0.115, 0.7561], ["O", 0.0291, 0.9629, 0.6897], ["O", 0.9298, 0.1666, 0.027], ["O", 0.7193, 0.2947, 0.9233], ["Ta", 0.1367, 0.6874, 0.8889], ["Ta", 0.7124, 0.9291, 0.5157], ["Ta", 0.5593, 0.0012, 0.8498], ["N", 0.0778, 0.2195, 0.2488], ["O", 0.6243, 0.5394, 0.0356], ["O", 0.8116, 0.0879, 0.5157], ["O", 0.5649, 0.3571, 0.7663], ["Ta", 0.6465, 0.6375, 0.1721], ["N", 0.2351, 0.9047, 0.3169], ["Ta", 0.0049, 0.8458, 0.0645], ["O", 0.3497, 0.3182, 0.9387], ["O", 0.0829, 0.38, 0.4646], ["N", 0.8554, 0.3304, 0.4175], ["O", 0.7303, 0.9255, 0.8804], ["O", 0.5661, 0.6037, 0.8256], ["Ta", 0.2952, 0.1741, 0.8267], ["Ca", 0.9515, 0.5476, 0.0967], ["O", 0.7971, 0.9384, 0.6618], ["Ta", 0.3082, 0.5756, 0.6685], ["Ta", 0.143, 0.9724, 0.8224], ["Ca", 0.8572, 0.714, 0.3763], ["O", 0.308, 0.417, 0.3637], ["Ta", 0.8895, 0.9884, 0.2735], ["Ta", 0.0995, 0.1632, 0.0884], ["N", 0.2221, 0.8348, 0.8777], ["Ta", 0.9342, 0.3544, 0.5558], ["O", 0.5953, 0.5109, 0.5822], ["O", 0.2462, 0.0996, 0.1657], ["Ta", 0.7037, 0.2641, 0.7609], ["Ta", 0.5951, 0.6506, 0.6551], ["N", 0.9857, 0.9511, 0.9197], ["N", 0.8618, 0.1371, 0.7947], ["N", 0.1598, 0.7822, 0.1125], ["N", 0.1873, 0.3152, 0.7802], ["Ta", 0.2873, 0.6023, 0.1208], ["Ca", 0.3207, 0.9164, 0.0873], ["O", 0.7301, 0.7322, 0.0014], ["O", 0.0066, 0.2056, 0.599], ["Ca", 0.8916, 0.8072, 0.7699], ["O", 0.661, 0.269, 0.589], ["Ta", 0.9721, 0.3408, 0.2896], ["Ca", 0.4019, 0.026, 0.5757], ["O", 0.5613, 0.3126, 0.1877], ["Ca", 0.2156, 0.261, 0.5708], ["Ta", 0.7213, 0.6045, 0.901], ["Ta", 0.0318, 0.6548, 0.5799], ["N", 0.6158, 0.7974, 0.1912], ["N", 0.1893, 0.0981, 0.9368], ["N", 0.0719, 0.6883, 0.7378], ["O", 0.9186, 0.7651, 0.56], ["Ca", 0.5278, 0.3784, 0.9754], ["O", 0.0183, 0.0215, 0.3763], ["N", 0.43, 0.685, 0.6583], ["Ta", 0.9106, 0.0704, 0.6481], ["N", 0.1969, 0.5862, 0.5423], ["N", 0.5155, 0.9034, 0.9863], ["O", 0.5831, 0.0197, 0.4876], ["O", 0.4132, 0.2172, 0.6328], ["Ca", 0.9308, 0.322, 0.8929], ["O", 0.1524, 0.5521, 0.022], ["O", 0.8429, 0.3492, 0.7024], ["O", 0.7971, 0.6126, 0.2185], ["O", 0.8106, 0.1279, 0.262], ["Ta", 0.144, 0.7743, 0.2811], ["O", 0.9394, 0.5222, 0.5787], ["O", 0.3686, 0.435, 0.6211], ["Ta", 0.4648, 0.4128, 0.2706], ["O", 0.3861, 0.709, 0.0568], ["O", 0.8843, 0.3682, 0.1586], ["O", 0.7525, 0.666, 0.7483], ["O", 0.0439, 0.0105, 0.1486], ["O", 0.0552, 0.4851, 0.2675], ["N", 0.2495, 0.0576, 0.7176]]}, "structure_after_r2scan": {"lattice_angstrom": [[11.088, 0.208, 0.109], [0.208, 11.705, 0.201], [0.109, 0.201, 11.581]], "sites_fractional": [["N", 0.785, 0.8961, 0.3681], ["Ca", 0.7353, 0.2432, 0.1109], ["Ta", 0.5132, 0.3546, 0.5876], ["O", 0.4992, 0.91, 0.7298], ["Ca", 0.4256, 0.7563, 0.8704], ["O", 0.5249, 0.3679, 0.422], ["O", 0.6916, 0.0702, 0.0332], ["Ca", 0.6788, 0.205, 0.4062], ["O", 0.9754, 0.8016, 0.2332], ["O", 0.0525, 0.6613, 0.3968], ["Ta", 0.181, 0.5101, 0.3854], ["O", 0.2526, 0.1, 0.4465], ["O", 0.4411, 0.1159, 0.8627], ["O", 0.1138, 0.3176, 0.0395], ["Ta", 0.6585, 0.8989, 0.0573], ["Ta", 0.2254, 0.4092, 0.9382], ["O", 0.8576, 0.5111, 0.9254], ["N", 0.3642, 0.4551, 0.1221], ["Ta", 0.172, 0.0459, 0.3241], ["N", 0.2862, 0.5666, 0.8641], ["O", 0.5345, 0.5604, 0.2662], ["Ta", 0.8485, 0.053, 0.9356], ["N", 0.256, 0.624, 0.2759], ["O", 0.8425, 0.9207, 0.1038], ["N", 0.9789, 0.7211, 0.9638], ["O", 0.655, 0.7733, 0.55], ["O", 0.6403, 0.1187, 0.7454], ["O", 0.0353, 0.9603, 0.6869], ["O", 0.9334, 0.1671, 0.0229], ["O", 0.7208, 0.2986, 0.9169], ["Ta", 0.1386, 0.6806, 0.8878], ["Ta", 0.7109, 0.9315, 0.5128], ["Ta", 0.562, 0.0007, 0.8362], ["N", 0.0731, 0.2038, 0.2589], ["O", 0.6358, 0.5393, 0.0393], ["O", 0.8086, 0.0835, 0.5082], ["O", 0.5589, 0.3534, 0.7594], ["Ta", 0.6236, 0.6575, 0.1608], ["N", 0.2373, 0.8872, 0.3203], ["Ta", 0.0115, 0.8444, 0.0613], ["O", 0.3597, 0.3094, 0.9414], ["O", 0.0826, 0.3772, 0.4691], ["N", 0.8502, 0.3305, 0.414], ["O", 0.735, 0.9325, 0.8804], ["O", 0.5748, 0.5879, 0.8286], ["Ta", 0.2824, 0.183, 0.8406], ["Ca", 0.9397, 0.5511, 0.1072], ["O", 0.7961, 0.9388, 0.6594], ["Ta", 0.2961, 0.58, 0.6838], ["Ta", 0.1439, 0.9768, 0.8207], ["Ca", 0.8418, 0.7072, 0.3835], ["O", 0.3054, 0.4019, 0.3582], ["Ta", 0.8859, 0.9846, 0.2686], ["Ta", 0.1038, 0.1567, 0.0975], ["N", 0.2145, 0.828, 0.8597], ["Ta", 0.927, 0.356, 0.5515], ["O", 0.6064, 0.5228, 0.5845], ["O", 0.2523, 0.0843, 0.1732], ["Ta", 0.7069, 0.2638, 0.7582], ["Ta", 0.5964, 0.655, 0.658], ["N", 0.9908, 0.9541, 0.9202], ["N", 0.8645, 0.1347, 0.7874], ["N", 0.1732, 0.7763, 0.1091], ["N", 0.1706, 0.3337, 0.8089], ["Ta", 0.2908, 0.6027, 0.1121], ["Ca", 0.3691, 0.8923, 0.1395], ["O", 0.709, 0.7389, 0.0074], ["O", 1.0, 0.2033, 0.5913], ["Ca", 0.8985, 0.813, 0.7664], ["O", 0.6716, 0.281, 0.5863], ["Ta", 0.9716, 0.3364, 0.289], ["Ca", 0.401, 0.03, 0.5792], ["O", 0.5651, 0.3083, 0.203], ["Ca", 0.2113, 0.2467, 0.5674], ["Ta", 0.7272, 0.6114, 0.9065], ["Ta", 0.0343, 0.6411, 0.5766], ["N", 0.5909, 0.8199, 0.1894], ["N", 0.184, 0.0951, 0.9426], ["N", 0.0958, 0.6523, 0.7333], ["O", 0.9337, 0.767, 0.564], ["Ca", 0.5266, 0.4126, 0.9438], ["O", 0.0127, 0.0046, 0.3785], ["N", 0.4213, 0.6834, 0.6683], ["Ta", 0.9095, 0.0671, 0.6403], ["N", 0.2052, 0.579, 0.5347], ["N", 0.5089, 0.9144, 0.9776], ["O", 0.5772, 0.0228, 0.4806], ["O", 0.4193, 0.2268, 0.5933], ["Ca", 0.9454, 0.3266, 0.8883], ["O", 0.1413, 0.5523, 0.0288], ["O", 0.8493, 0.352, 0.7072], ["O", 0.7746, 0.6293, 0.2208], ["O", 0.801, 0.122, 0.2585], ["Ta", 0.1451, 0.7642, 0.2796], ["O", 0.9249, 0.5243, 0.5668], ["O", 0.3701, 0.442, 0.6471], ["Ta", 0.4619, 0.4163, 0.2647], ["O", 0.4218, 0.6943, 0.0687], ["O", 0.8792, 0.3678, 0.1613], ["O", 0.7504, 0.6847, 0.756], ["O", 0.0418, 0.0039, 0.154], ["O", 0.0533, 0.4778, 0.2683], ["N", 0.2408, 0.083, 0.7205]]}, "run_times": ["r²SCAN and HSE06 on the channel in our DFT code, 2 runs (3 to 12 atoms): 8 to 30 s each on 16 vCPUs (AMD EPYC, Intel Xeon).", "melt, quench and vibrations of the glass with PET-MAD, 6 runs (103 atoms): 1,207 to 2,504 s each on 4 vCPUs (AMD EPYC, Intel Xeon).", "r²SCAN relaxation of the glass in our DFT code, 6 runs (103 atoms): 112 to 318 s each on 16 vCPUs (AMD EPYC, Intel Xeon).", "levels of the glass in our DFT code, once with HSE06 and twice with dielectric-dependent PBE0, 6 runs (103 atoms): 246 to 1,634 s each on 16 vCPUs (AMD EPYC, Intel Xeon).", "melt and quench of the film with PET-MAD, 16 runs (123 atoms): 855 to 2,671 s each on 4 vCPUs (AMD EPYC, Intel Xeon).", "relaxation of the sheet on the film with PET-MAD and D3, 16 runs (159 atoms): 214 to 642 s each on 4 vCPUs (AMD EPYC, Intel Xeon).", "r²SCAN+rVV10 relaxation of the stack in our DFT code, 16 runs (159 atoms): 57 to 133 s each on 16 vCPUs (AMD EPYC, Intel Xeon)."]}